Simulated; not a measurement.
{"formula": "FeNi12Zn3", "space_group": "P4/mmm", "property": "orbital make-up of the electronic states", "method": {"name": "r²SCAN, with Löwdin's projections of the states", "program": "our DFT code", "known_error": "In our tests on 61 crystals, our DFT code and VASP agreed within 0.05 eV on a centre and 1 point on a share nine times in ten, but another choice of orbitals often changes a share by 10 to 60% of itself, and typically moves a centre by 0.1 eV, or by 0.3 for an early metal's d and 0.7 for a metal's p."}, "notes": ["Our DFT code projects the states on free atoms' orbitals, made orthogonal by Löwdin's method, and our own script averages over energy, so counts and shares are approximate.", "A shell's centre is the mean energy of the middle 80% of its filled states, over all its element's atoms, and its marks are the means around their 10% and 90% points. Its count includes its share of the bonds, so a formally empty shell has one too.", "In our tests against measurement (in arXiv:1505.05245 and arXiv:2007.11150), r²SCAN put the d states of Zn and Cd 1.6 to 3.2 eV too high.", "Energies are from the Fermi level, and states are counted down to −12 eV, or −17 for Zn 3d. A shell may have gaps between its marks, so its centre is a mean and needn't be a level. Weight in a distant band can pull a mark far out, and the centre too.", "Densities of states are of both spins, and are converged to about 5%, except beside narrow peaks and in dips. Those at the Fermi level are averaged over about 0.1 eV, so beside a steep edge they take in its tail.", "The rest of the states lies in shells that aren't named, such as most elements' outer s, or in no orbital, as between the atoms. Most metals' empty p shells aren't projected on, so their neighbours' counts and shares take in part of that weight.", "The remaining notes are on the crystal's structure and ground state.", "r²SCAN puts the magnetic metals Cr, Fe and Co too low in energy beside many of their compounds, so one that has been made can seem unstable, most of all where that element is among its competing phases.", "r²SCAN can give a metal moments that are too large, or that the real one lacks, and can choose the wrong order."], "caution": "The crystal's structure or ground state is in some doubt; see the notes after the results.", "values": {"filled_shells": {"Fe 3d": {"electrons_per_atom": 6.6, "centre_eV": -3.54, "lower_mark_eV": -5.2, "upper_mark_eV": -1.2}, "Ni 3d": {"electrons_per_atom": 8.9, "centre_eV": -1.99, "lower_mark_eV": -3.8, "upper_mark_eV": -0.6}, "Zn 3d": {"electrons_per_atom": 10.0, "centre_eV": -7.27, "lower_mark_eV": -7.5, "upper_mark_eV": -6.5}}, "states_at_the_fermi_level_per_eV_per_atom": 0.64, "mean_states_per_eV_per_atom_in_ranges_from_the_fermi_level": {"−1.5 to 0 eV": 1.92, "−0.3 to 0 eV": 0.77, "0 to 0.3 eV": 0.59, "0 to 1.5 eV": 0.57}, "shares_at_the_fermi_level_percent": {"Ni 3d": 74, "Fe 3d": 4, "Zn 3d": 1, "the rest": 22}, "states_at_the_fermi_level_per_eV_per_atom_of_its_element": {"Fe 3d": 0.38, "Ni 3d": 0.64, "Zn 3d": 0.027}}, "structure": {"cell": {"a": 3.53, "c": 14.08}, "sites": [["Fe", "1a", 0, 0, 0], ["Ni", "1c", 0.5, 0.5, 0], ["Ni", "1d", 0.5, 0.5, 0.5], ["Ni", "2h", 0.5, 0.5, 0.2489], ["Ni", "4i", 0, 0.5, 0.1224], ["Ni", "4i", 0, 0.5, 0.3745], ["Zn", "1b", 0, 0, 0.5], ["Zn", "2g", 0, 0, 0.2495]], "relaxed_in": "r²SCAN", "starting_structure": "a calculated one from the Alexandria database"}, "ground_state": {"method": "r²SCAN", "program": "our DFT code", "energy_above_hull_meV_per_atom": 14, "magnetic_order": "ferromagnetic", "kind_of_order_is_decided_in_this_method": false}, "notes_on_the_results": {"notes": ["Within 1.5 eV of the Fermi level the density of states, per eV and atom and averaged over about 0.1 eV, is highest (2.97) at −1.30 eV. It stays above half of that from −1.83 to −0.48 eV, which reaches beyond those 1.5 eV. Within 1.5 eV of the Fermi level it is lowest (0.38) at +0.75 eV.", "The remaining notes are on the crystal's structure and ground state.", "The magnetic order is undecided, since the lowest states are too close to rank with confidence."]}, "run_times": {"this_property": ["Our DFT code, r²SCAN single point with density of states (16 atoms, 300 k-points, 1,805-point k-mesh for the density of states, spin-polarised): 1.8 min on 16 vCPUs (Intel Xeon)."]}}